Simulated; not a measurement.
{"formula": "Zr3O3N2", "space_group": "Cm", "property": "point defect", "of": {"defect": "interstitial N"}, "method": {"name": "r²SCAN supercell at one k-point, searched from several starting structures in PBEsol, corrected for its size, and set against HSE06's band edges", "program": "VASP 6.6.1, with our DFT code for the band edges and the permittivity, and pydefect 0.10.1 for the correction"}, "notes": ["Charges from +3 to −3 were calculated, in a supercell of 80 atoms whose images lie 10.6 Å apart. There, at one mean-value k-point, away from Γ, VASP relaxed 34 defect structures with PBEsol, and then, with r²SCAN, the best at each charge that the defect held. A relaxation stops, often at its first step in the second functional, once it is predicted to gain under 4 meV more in the first or 8 meV in the second, and that gain is counted. One that runs out of steps may have up to 50 meV left. The size correction (after Kumagai and Oba) uses a static permittivity of 13 to 25 by axis.", "The remaining notes are on the crystal's structure and ground state.", "The gap in r²SCAN is typically 20 to 30% too narrow, by our tests."], "caution": "Some of these results are doubtful; see the notes after them.", "structure": {"cell": {"a": 10.599, "b": 4.053, "c": 10.655, "beta": 90.39}, "sites": [["Zr", "2a", 0, 0, 0], ["Zr", "2a", 0.0025, 0, 0.3707], ["Zr", "2a", 0.0473, 0, 0.6823], ["Zr", "2a", 0.665, 0, 0.1903], ["Zr", "2a", 0.7147, 0, 0.4939], ["Zr", "2a", 0.7173, 0, 0.8711], ["O", "2a", 0.5504, 0, 0.0058], ["O", "2a", 0.6104, 0, 0.6866], ["O", "2a", 0.8093, 0, 0.046], ["O", "2a", 0.8124, 0, 0.3187], ["O", "2a", 0.8975, 0, 0.8155], ["O", "2a", 0.9018, 0, 0.5503], ["N", "2a", 0.0934, 0, 0.1785], ["N", "2a", 0.1531, 0, 0.8607], ["N", "2a", 0.1578, 0, 0.516], ["N", "2a", 0.5596, 0, 0.3595]], "relaxed_in": "r²SCAN", "starting_structure": "a calculated one from the Materials Project"}, "values": {"host_band_gap_eV": 3.88, "stable_charges": [3, 1, 0, -1, -3], "further_charges_may_be_stable": true, "transition_levels": [{"charges": "+3/+1", "above_valence_band_eV": 1.32, "below_conduction_band_eV": 2.56}, {"charges": "+1/0", "above_valence_band_eV": 1.41, "below_conduction_band_eV": 2.47}, {"charges": "0/-1", "above_valence_band_eV": 1.83, "below_conduction_band_eV": 2.05}, {"charges": "-1/-3", "above_valence_band_eV": 2.5, "below_conduction_band_eV": 1.38}], "formation_energy_with_fermi_level_at_valence_band_top_eV": {"+3": -0.91, "+2": 0.51, "+1": 1.72, "0": 3.13, "-1": 4.96, "-3": 9.96}, "formation_energy_with_fermi_level_in_mid_gap_eV": 3.02, "growth_for_these_energies": {"favours_the_defect": "most", "chemical_potentials_from_elements_at_0_K_eV": {"N": -1.03}, "in_equilibrium_with": ["N₂ gas at 1000 K and 1 bar"]}, "opposite_growth": {"chemical_potentials_from_elements_at_0_K_eV": {"N": -1.1}, "in_equilibrium_with": ["solid ZrO₂ from the Materials Project", "solid Zr₂ON₂ from the Materials Project", "solid ZrN from our own calculations"], "adds_to_formation_energy_eV": 0.07}, "unpaired_electrons": {"+3": 0, "+1": 2, "0": 1, "-1": 0, "-3": 0}, "capture_of_a_carrier": {"charge_before": 0, "captures": "electron", "zero_phonon_line_eV": 2.05, "relaxation_energy_eV": 1.01, "mean_phonon_energy_meV": 75, "huang_rhys_factor": 13.5, "classical_barrier_to_nonradiative_capture_eV": 0.26, "emission_peak_if_radiative_eV": 1.04, "emission_width_at_300_K_eV": 0.69}}, "ground_state": {"method": "r²SCAN", "program": "our DFT code", "energy_above_hull_meV_per_atom": 3, "magnetic_order": "none"}, "notes_on_the_results": {"notes": ["Aligned by the mean electrostatic potential, HSE06's valence-band top lies 0.50 eV below r²SCAN's, and its conduction-band bottom 0.30 eV above r²SCAN's, whose gap is 3.08 eV with the supercell's settings. Unless it is said below, a deep level stays put while those edges move, so its depth changes by that edge's shift.", "The level (+3/+1) takes more than one electron at once (negative U), and there the charge +2 lies 0.11 eV higher. The level (−1/−3) takes more than one electron at once (negative U), and there the charge −2 lies 0.92 eV higher with its hole self-trapped (and its self-interaction taken out).", "At a charge of −3, it has 4 Zr at 2.05 to 2.15 Å, and one O atom has moved 1.9 Å away from it. At a charge of −1, it has 1 N at 1.43 Å. At a charge of 0, with one unpaired electron and 74% of the atoms' spin on two N, it has 1 N at 1.34 Å. At a charge of +1, with two unpaired electrons and 71% of the atoms' spin on two N, it has 1 N at 1.27 Å. At a charge of +3, it has 1 N at 1.13 Å, and one N atom has moved 1.2 Å towards it.", "These energies put the crystal 3 meV per atom above its competing phases of other formulas, which is within the functional's error, so it is taken as level with them, which narrows the chemical potentials' range or fixes them. From its element at 0 K, whatever else that would form, it costs 1.03 eV less.", "At a charge of 0 the defect can capture an electron from the conduction-band bottom, which frees 2.05 eV. The atoms then move, by 2.0 amu^½ Å in mass-weighted distance, and give 1.01 eV to phonons, so the emission peaks at 1.04 eV. Of that relaxation, 0.25 eV is the correction for the cell's size, mostly for the ions' polarisation beyond it. The motion and its forces are only those within the cell. By the forces that set off that motion, the phonons' mean energy is 75 meV, and so the Huang–Rhys factor is 13. That makes the band 0.65 eV wide at half its height in the cold, and 0.69 eV at 300 K. The two states' parabolas cross 0.26 eV up, which is the classical barrier to capture without light. Any error in HSE06's gap passes into these energies. Stiff modes rule the phonons' mean energy, so the Huang–Rhys factor is a lower bound. In our tests in GaN, this method's emission peaks were 0.15 to 0.9 eV too low.", "The search stops at a charge of +3, though the defect has more electrons to lose. So a level may be missing, and the formation energy too high where the Fermi level is low.", "With the Fermi level at the valence-band top, the formation energy is 8.38 eV at a charge of −2. By these runs that charge is never stable.", "N₂ and O₂ are taken as no richer than at 1000 K and 1 bar, and all else is at 0 K. With the Fermi level less than 0.30 eV above the valence-band top, or less than 0.56 eV below the conduction-band bottom, its energy is below zero, so it would form until it had pushed the Fermi level back.", "Each charge's spin was chosen at a k-point that splits degenerate levels, and in PBEsol unless another came close there, so a higher one may be the true one. Only its likeliest places were calculated, so a lower one may have been missed. Only the nearest neighbours are listed, so longer bonds may be left out. HSE06 often makes so wide a gap too narrow, by a few tenths of an eV or, in the widest, by over 2 eV, so levels may lie further from one edge or both than is given, and one just inside the true gap may be missed. The edges' error also passes into the formation energies of charged states, and of those with a shallow or localised carrier."], "on_the_method": {"known_error": "This sort of defect wasn't checked systematically, but donors' levels deeper than 0.1 eV were 0.4 eV from measured ones on average, and anion vacancies' 0.6 eV; formation energies were 0.5 eV off for Schottky and Frenkel pairs, nearly all in halides, and a like calculation of neutral oxygen vacancies was 0.8 eV off."}}, "run_times": {"this_property": ["Our DFT code, r²SCAN single point (16 atoms, 48 k-points): 8 s on 4 vCPUs (AMD EPYC).", "Our DFT code, HSE06 single point with band energies (16 atoms, 24 k-points, bands at 4 k-points): 72 s on 16 vCPUs (AMD EPYC).", "Our DFT code, r²SCAN single point with band energies (16 atoms, 98 k-points, bands at 4 k-points): 15 s on 4 vCPUs (AMD EPYC).", "Our DFT code, r²SCAN DFPT Γ-point phonons, permittivity and Born charges with their ground state (16 atoms, 48 k-points, further k-points of its own for the field's response): 48 s on 16 vCPUs (AMD EPYC).", "pydefect, finite-size charge corrections, 49 runs: 2 to 9 s each on 4 vCPUs, summing to 2.6 min.", "Its runs, timed or not, include those on the perfect crystal, and any on an element, but not those behind its hull of competing phases."]}}